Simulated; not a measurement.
{"formula": "Cs2Sr2NpS6", "space_group": "C2/m", "property": "electric field gradients and quadrupole couplings", "method": {"name": "r²SCAN+rVV10", "program": "dft", "known_error": "In our tests on 74 crystals, none a known magnet or with a U, 83 quadrupole couplings lay typically 10% from the measured ones, but small ones can be far off, and in four salts with nearly degenerate d orbitals Fe's Mössbauer splittings were mostly 1.6 to 3 times too large."}, "notes": ["The gradients are for atoms at rest. Vzz is the tensor's principal value of largest size. A coupling is the size of eQVzz/h, for the isotope's tabulated quadrupole moment Q (Stone, IAEA, INDC(NDS)-0833, 2021). A site's number counts its element's sites in the structure's order.", "Spin–orbit coupling is left out, which can move the gradients at and beside Np. In our tests it moved some heavy elements' by next to nothing, and Bi's in Bi₂Se₃ by over half.", "The gradients are those of the magnetic state, whose order, uneven filling of the orbitals or slight distortion can give a site a gradient or an asymmetry that the structure's symmetry forbids. Where it makes a site's atoms differ, the largest is given. An NQR line leaves out the hyperfine field of that order, which would split it.", "The remaining notes are on the crystal's structure and ground state.", "A partly filled 5f shell has several states in r²SCAN, and a calculation can end in one that is up to 0.1 eV per atom above the lowest, with another gap and another ranking of the magnetic orders.", "The ground state's moments on neptunium are the spins alone, without the orbital moments that spin–orbit coupling brings. The real moments on neptunium, and their order, may be quite different, or they may vanish.", "r²SCAN puts the filled 5f levels of neptunium too high and the empty ones too low, so the real gap may be much wider than r²SCAN's.", "r²SCAN+rVV10 can choose the wrong magnetic order, or give one to a crystal that really has none."], "structure": {"cell": {"a": 7.309, "b": 12.405, "c": 8.441, "beta": 107.63}, "sites": [["Cs", "4g", 0, 0.1774, 0], ["Sr", "4h", 0, 0.3351, 0.5], ["Np", "2c", 0, 0, 0.5], ["S", "4i", 0.2222, 0, 0.3164], ["S", "8j", 0.2095, 0.1462, 0.6828]], "relaxed_in": "r²SCAN+rVV10", "starting_structure": "a calculated one from the Alexandria database"}, "values": {"sites": {"Cs": {"Vzz_1e21_V_per_m2": -10.4, "asymmetry": 0.37, "isotope": "133Cs", "quadrupole_coupling_size_MHz": 0.863, "highest_NQR_line_MHz": 0.182}, "Sr": {"Vzz_1e21_V_per_m2": 3.47, "asymmetry": 0.05, "isotope": "87Sr", "quadrupole_coupling_size_MHz": 25.6, "highest_NQR_line_MHz": 4.26}, "Np": {"Vzz_1e21_V_per_m2": null}, "S1": {"Vzz_1e21_V_per_m2": 2.96, "asymmetry": 0.1, "Vzz_axis": "towards a neighbouring Np", "isotope": "33S", "quadrupole_coupling_size_MHz": 4.97, "highest_NQR_line_MHz": 2.49}, "S2": {"Vzz_1e21_V_per_m2": 2.96, "asymmetry": 0.15, "Vzz_axis": "towards a neighbouring Np", "isotope": "33S", "quadrupole_coupling_size_MHz": 4.97, "highest_NQR_line_MHz": 2.49}}}, "ground_state": {"method": "r²SCAN+rVV10", "program": "dft", "energy_above_hull_meV_per_atom": 81, "magnetic_order": "antiferromagnetic"}, "notes_on_the_results": {"notes": ["In 10²¹ V/m², Vzz comes out as +3.51 (asymmetry 0.12) at Np. That isn't given as a value, since the f shell may be partly filled, and this calculation can't be relied on for which of its orbitals are filled.", "By Löwdin's projections, S1's p orbital along the axis of Vzz holds 1.44 electrons, and the two across it 1.57 each on average; S2's p orbital along the axis of Vzz holds 1.43 electrons, and the two across it 1.58 each on average. These counts move charge from anions to cations, so they compare only between sites with like neighbours, and to about 0.03 electron. In our tests an imbalance of under 0.2 electron followed the gradient poorly.", "The remaining notes are on the crystal's structure and ground state.", "The spins lie 7.2 Å or more apart and hardly couple, so they would be paramagnetic at all but the lowest temperatures."]}, "run_times": {"this_property": ["r²SCAN+rVV10 single point with electric field gradients (22 atoms, 64 k-points, spin-polarised): 3.0 min on 16 vCPUs (Intel Xeon).", "r²SCAN+rVV10 single point (22 atoms, 64 k-points, spin-polarised): 2.1 min on 16 vCPUs (AMD EPYC).", "Together these used 81 vCPU-minutes."]}}